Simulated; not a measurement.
{"material": "amorphous Sn₅₀Ga₄₀Mg₁₀ oxide", "family": "amorphous oxide semiconductors", "design": {"base": "Sn", "second": "Mg", "second_percent": 10, "third": "Ga", "third_percent": 40, "fourth": null, "fourth_percent": 0}, "nominal_atomic_percent": {"Ga": 14.81, "Mg": 3.7, "O": 62.96, "Sn": 18.52}, "method": "One cell of this glass, which learned potentials quenched from the melt and DFT then relaxed. One cell's values scatter about the glass's. Springs kept the hot anions from pairing. So fast a quench leaves more disorder than a real glass has, and the composition may really crystallise or unmix. VASP then calculated the cells in r²SCAN+rVV10 at one k-point, without spin. A cell counts as relaxed if no force is over 0.15 eV/Å. A learned potential proposes how the ions follow a strain or a field, and directions in which it slides are pinned. That can leave one cell's modulus a fifth too high. The moduli are Voigt's averages, an upper bound. Neighbours are counted within 1.32 times the cation's usual distance to its three nearest anions, and their means are over the cations. The mean bond length averages each kind of bond's median. The formation energy is from the elements' crystals and molecules, whose runs had their own cutoff and k-meshes, with no correction. The electrons' responses are plain r²SCAN's. ε∞ is from our DFT code, by perturbation theory on a 3×3×3 mesh, with the cells as VASP had relaxed them. The ions' part of κ is VASP's, with Born charges from a finite field at one k-point. The spectrum is VASP's, of independent electrons on a 3×3×3 mesh, with the empty bands raised by HSE06's shift. Tauc's line is fitted where α is 30,000 to 200,000 per cm, and no gap is given where it ends well below the cells' lowest transitions. The index is at 633 nm, from our DFT code's ε∞, with that spectrum's dispersion.", "check_against_measurements": {"summary": "Against measurements on dense films and bulk glasses of oxides and oxynitrides, this method's mean error, and its root-mean-square error in a change, were: density 1% low and 5% (45 cases); Young's modulus 18% low and 21% (29 cases); index 1% high and 3% (34 cases); dielectric constant κ 3% low and 37% (76 cases); Tauc gap 13% low and 23% (31 cases, and 1 with no value). Over amorphous materials of all sorts, they were 1% high and 2% for 50 bond lengths, and 1% high and 13% for 53 coordination numbers. No formation energy or thermal conductivity was compared. Those cases had ε∞ from VASP's finite field at one k-point, so the index and κ with our DFT code's ε∞ haven't been compared with measurements.", "properties": {"density": {"bar": "met", "least_change_taken_as_resolved": "12%"}, "Young's modulus": {"bar": "missed, with an error in a change of 21% (23% among films), against a bar of 11% and 64% for predicting no change", "least_change_taken_as_resolved": "26%"}, "refractive index": {"bar": "missed, with an error in a change of 4.1% among films, against a bar of 3.5% and 19% for predicting no change", "least_change_taken_as_resolved": "7%"}, "dielectric constant κ": {"bar": "missed, with an error in a change of 37% (45% among films), against a bar of 15% and 90% for predicting no change", "least_change_taken_as_resolved": "57%"}, "mean bond length": {"bar": "missed, with an error in a change of 2.7% among films, against a bar of 2% and 22% for predicting no change", "least_change_taken_as_resolved": "4%"}, "mean coordination number": {"bar": "missed, with an error in a change of 13% (15% among films), against a bar of 10% and 69% for predicting no change", "least_change_taken_as_resolved": "17%"}}}, "atoms_in_the_cell": {"Ga": 14, "Mg": 4, "O": 61, "Sn": 18}, "density_g_per_cm3": 5.959, "youngs_modulus_gpa": 145.549, "mean_coordination": 5.389, "mean_bond_length_angstrom": 2.014, "formation_energy_ev_per_atom": -1.963, "static_dielectric_constant": 13.718, "refractive_index": 2.028, "bulk_modulus_gpa": 124.707, "shear_modulus_gpa": 55.745, "electronic_dielectric_constant": 3.956, "hse06_gap_between_levels_at_gamma_ev": 2.679, "failures": [], "structure_from_the_learned_potential": {"cubic_cell_side_angstrom": 10.557, "positions_angstrom": {"Ga": [[6.033, 2.802, 0.675], [8.79, 10.495, 8.547], [5.256, 0.385, 9.128], [6.547, 6.582, 6.145], [3.89, 7.755, 10.524], [8.197, 1.751, 2.969], [4.74, 2.952, 7.014], [3.356, 1.942, 3.1], [3.699, 4.88, 1.949], [3.417, 6.182, 4.882], [0.649, 8.583, 9.581], [10.231, 0.884, 5.7], [10.076, 1.165, 0.494], [1.901, 3.3, 5.457]], "Mg": [[4.635, 9.663, 4.846], [1.624, 5.61, 7.681], [4.338, 5.281, 9.455], [0.629, 3.373, 2.439]], "O": [[8.122, 7.478, 3.179], [0.357, 6.715, 8.867], [0.612, 7.802, 6.311], [2.131, 8.319, 0.212], [0.55, 10.239, 0.327], [5.93, 2.873, 5.504], [10.301, 4.339, 3.959], [9.691, 9.919, 4.419], [4.151, 9.129, 1.307], [5.73, 0.969, 0.372], [3.236, 6.611, 8.466], [6.515, 10.286, 5.333], [2.306, 3.739, 1.538], [5.538, 5.487, 2.328], [8.335, 2.89, 7.238], [2.524, 4.961, 5.934], [8.799, 0.32, 6.755], [5.841, 1.611, 7.8], [1.878, 8.946, 2.932], [1.882, 3.835, 8.702], [1.341, 0.024, 5.6], [7.566, 0.039, 2.73], [10.264, 5.338, 6.721], [5.885, 8.591, 3.357], [5.519, 6.721, 10.345], [4.648, 9.066, 9.255], [9.409, 4.386, 9.157], [8.043, 7.76, 5.908], [8.993, 1.404, 9.596], [0.25, 7.13, 3.507], [8.59, 2.034, 4.773], [4.452, 3.687, 0.178], [4.05, 10.137, 6.738], [0.652, 2.503, 10.492], [5.336, 4.352, 8.028], [5.28, 5.764, 5.059], [6.725, 2.786, 2.457], [2.877, 1.3, 1.371], [7.857, 4.874, 4.204], [1.763, 2.375, 3.887], [3.128, 2.265, 6.477], [0.137, 5.254, 1.487], [2.017, 9.233, 8.287], [3.103, 6.138, 0.648], [2.802, 6.081, 3.161], [0.221, 2.75, 6.2], [5.69, 7.568, 7.426], [7.665, 5.287, 6.776], [4.198, 3.568, 3.347], [6.996, 9.989, 8.745], [0.572, 1.03, 8.037], [9.751, 1.964, 2.091], [8.155, 5.83, 1.272], [4.455, 0.471, 3.375], [3.387, 7.946, 5.449], [3.444, 1.231, 9.133], [7.208, 3.706, 10.28], [9.626, 8.894, 8.589], [6.845, 8.738, 0.717], [10.373, 7.668, 0.665], [8.097, 6.712, 8.974]], "Sn": [[2.646, 2.739, 10.376], [7.165, 1.386, 6.243], [0.823, 8.777, 4.649], [7.388, 4.249, 8.455], [2.385, 0.51, 7.42], [6.009, 4.169, 3.888], [1.45, 6.938, 1.818], [9.549, 7.17, 7.297], [7.81, 9.134, 4.296], [3.673, 8.272, 7.485], [0.004, 2.849, 8.575], [9.616, 6.007, 10.375], [6.589, 8.102, 9.244], [5.74, 10.169, 1.942], [6.609, 7.083, 1.834], [2.295, 10.002, 1.313], [9.177, 4.046, 5.641], [9.323, 5.836, 3.011]]}}, "structure_relaxed_by_dft": {"cubic_cell_side_angstrom": 10.527, "positions_angstrom": {"Ga": [[6.02, 2.787, 0.672], [8.779, 10.481, 8.514], [5.237, 0.385, 9.094], [6.533, 6.566, 6.118], [3.862, 7.695, 10.449], [8.166, 1.746, 2.962], [4.718, 2.962, 6.991], [3.32, 1.954, 3.064], [3.693, 4.855, 1.943], [3.406, 6.18, 4.861], [0.639, 8.571, 9.561], [10.189, 0.898, 5.616], [10.044, 1.162, 0.495], [1.886, 3.306, 5.43]], "Mg": [[4.612, 9.647, 4.817], [1.633, 5.603, 7.679], [4.326, 5.252, 9.449], [0.614, 3.365, 2.442]], "O": [[8.101, 7.452, 3.163], [0.367, 6.694, 8.861], [0.62, 7.791, 6.313], [2.11, 8.269, 0.224], [0.562, 10.208, 0.327], [5.931, 2.872, 5.492], [10.291, 4.335, 3.97], [9.682, 9.883, 4.372], [4.152, 9.078, 1.279], [5.725, 0.957, 0.364], [3.24, 6.624, 8.489], [6.498, 10.255, 5.309], [2.311, 3.675, 1.573], [5.527, 5.457, 2.318], [8.325, 2.87, 7.243], [2.518, 4.964, 5.93], [8.787, 0.306, 6.713], [5.829, 1.632, 7.787], [1.888, 8.926, 2.93], [1.883, 3.83, 8.676], [1.338, 0.032, 5.588], [7.552, 0.029, 2.713], [10.241, 5.328, 6.712], [5.856, 8.554, 3.343], [5.522, 6.69, 10.316], [4.637, 9.04, 9.225], [9.381, 4.373, 9.14], [8.04, 7.737, 5.887], [8.931, 1.409, 9.589], [0.257, 7.107, 3.513], [8.581, 2.032, 4.763], [4.435, 3.668, 0.19], [4.045, 10.129, 6.718], [0.637, 2.511, 10.458], [5.321, 4.364, 8.011], [5.263, 5.757, 5.036], [6.688, 2.774, 2.458], [2.883, 1.278, 1.334], [7.844, 4.85, 4.177], [1.715, 2.338, 3.878], [3.106, 2.267, 6.454], [0.151, 5.225, 1.487], [2.013, 9.214, 8.276], [3.081, 6.076, 0.619], [2.799, 6.079, 3.138], [0.221, 2.745, 6.204], [5.677, 7.555, 7.396], [7.638, 5.247, 6.733], [4.16, 3.573, 3.391], [6.973, 9.97, 8.691], [0.556, 1.011, 8.059], [9.726, 1.967, 2.097], [8.134, 5.798, 1.269], [4.44, 0.479, 3.343], [3.347, 7.948, 5.427], [3.433, 1.235, 9.097], [7.188, 3.731, 10.272], [9.578, 8.858, 8.575], [6.858, 8.712, 0.703], [10.31, 7.648, 0.689], [8.064, 6.669, 8.94]], "Sn": [[2.628, 2.727, 10.339], [7.142, 1.372, 6.238], [0.844, 8.751, 4.646], [7.367, 4.242, 8.437], [2.363, 0.517, 7.399], [5.991, 4.158, 3.881], [1.443, 6.915, 1.811], [9.527, 7.155, 7.283], [7.797, 9.104, 4.275], [3.668, 8.265, 7.458], [10.521, 2.845, 8.535], [9.587, 5.981, 10.349], [6.582, 8.088, 9.213], [5.726, 10.132, 1.928], [6.588, 7.055, 1.811], [2.309, 9.957, 1.308], [9.145, 4.04, 5.636], [9.302, 5.821, 3.007]]}}, "run_times": ["r²SCAN response to a field in our DFT code, 4 runs (97 to 103 atoms): 25 to 42 s each on one H100."]}